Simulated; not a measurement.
{"formula": "Mg2Al3Si2", "space_group": "C2/m", "property": "orbital make-up of the electronic states", "method": {"name": "r²SCAN, with Löwdin's projections of the states", "program": "our DFT code", "known_error": "In our tests on 61 crystals, our DFT code and VASP agreed within 0.05 eV on a centre and 1 point on a share nine times in ten, but another choice of orbitals often changes a share by 10 to 60% of itself, and typically moves a centre by 0.1 eV, or by 0.3 for an early metal's d and 0.7 for a metal's p."}, "notes": ["Our DFT code projects the states on free atoms' orbitals, made orthogonal by Löwdin's method, and our own script averages over energy, so counts and shares are approximate.", "A shell's centre is the mean energy of the middle 80% of its filled states, over all its element's atoms, and its marks are the means around their 10% and 90% points. Its count includes its share of the bonds, so a formally empty shell has one too.", "Energies are from the Fermi level, and states are counted down to −17 eV. A shell may have gaps between its marks, so its centre is a mean and needn't be a level. Weight in a distant band can pull a mark far out, and the centre too.", "Densities of states are of both spins, and are converged to about 5%, except beside narrow peaks and in dips. Those at the Fermi level are averaged over about 0.1 eV, so beside a steep edge they take in its tail."], "caution": "Some of these results are doubtful; see the notes after them.", "values": {"filled_shells": {"Al 3p": {"electrons_per_atom": 2.3, "centre_eV": -4.41, "lower_mark_eV": -9.5, "upper_mark_eV": -1.0}, "Si 3p": {"electrons_per_atom": 3.4, "centre_eV": -4.13, "lower_mark_eV": -7.8, "upper_mark_eV": -1.2}}, "states_at_the_fermi_level_per_eV_per_atom": 0.3, "mean_states_per_eV_per_atom_in_ranges_from_the_fermi_level": {"−1.5 to 0 eV": 0.3, "−0.3 to 0 eV": 0.28, "0 to 0.3 eV": 0.33, "0 to 1.5 eV": 0.42}, "shares_at_the_fermi_level_percent": {"Al 3p": 30, "Si 3p": 22, "the rest": 49}, "states_at_the_fermi_level_per_eV_per_atom_of_its_element": {"Al 3p": 0.21, "Si 3p": 0.23}}, "structure": {"cell": {"a": 9.669, "b": 3.963, "c": 6.53, "beta": 100.43}, "sites": [["Mg", "4i", 0.3714, 0, 0.6679], ["Al", "2a", 0, 0, 0], ["Al", "4i", 0.3149, 0, 0.1245], ["Si", "4i", 0.0901, 0, 0.6453]], "relaxed_in": "r²SCAN", "starting_structure": "a calculated one from the Alexandria database"}, "ground_state": {"method": "r²SCAN", "program": "our DFT code", "energy_above_hull_meV_per_atom": 134, "magnetic_order": "none"}, "notes_on_the_results": {"notes": ["Within 1.5 eV of the Fermi level the density of states, per eV and atom and averaged over about 0.1 eV, is highest (0.48) at +1.00 eV. Within 1.5 eV of the Fermi level it is lowest (0.27) at −0.25 eV.", "The rest of the states lies in shells that aren't named, such as most elements' outer s, or in no orbital, as between the atoms. At the Fermi level it is so large that the named shells are a poor description. Most metals' empty p shells aren't projected on, so their neighbours' counts and shares take in part of that weight."]}, "run_times": {"this_property": ["Our DFT code, r²SCAN single point with density of states (7 atoms, 600 k-points, 3,240-point k-mesh for the density of states): 15 s on 16 vCPUs (AMD EPYC)."]}}